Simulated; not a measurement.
{"material": "TaNi₂Ga on diamond(001)", "family": "contacts to diamond", "design": {"semiconductor": "diamond", "face": "(001)", "contact": "TaNi2Ga", "termination": null}, "name": "TaNi₂Ga on diamond(001)", "semiconductor": "diamond", "semiconductor_face": "(001)", "contact": "TaNi2Ga", "contact_structure": "relaxed from COD 1522471", "contact_space_group": "Fm-3m", "spin": "none, so any magnetic order is left out", "terminating_element": null, "segregated_element": null, "method": "Periodic cells of alternating semiconductor and contact, each with two interfaces and its own orientation of the contact, which takes the strain. The learned potential PET-MAD chose each cell's endings and arrangement. Our DFT code then relaxed all but the semiconductor's middle in r²SCAN (PAW, 480 eV). A barrier joins r²SCAN's Fermi level to the bulk's HSE06 band edges through the electrostatic potential in that middle, with spin–orbit coupling in the valence edge. It and the interface energy are means of the cell's two interfaces. The interface energy is against the bulk semiconductor and the strained contact, whose strain energy is the learned potential's, at the chemical potentials given, which are in the middle of any range that is left free, and against the pure element for any added atoms. That with no reservoir has each cell at the potentials that favour it least, of those that the two crystals allow. A relaxation has settled once its forces are under 0.12 eV/Å and the next step promises under 0.03 eV, or once they are under 0.35 eV/Å and two steps have gained under 0.03 eV.", "check_against_measurements": {"summary": "This method failed its comparison with measurements on such contacts. Against published hole barriers of 38 contacts on bare or terminated diamond, it was 0.62 eV off (root mean square), and 0.31 eV too high on average. The difference between two contacts or terminations was 0.66 eV off, which ties with the 0.67 eV of predicting none. Compounds and interface energies are unchecked. That comparison came before terminated faces were made to keep their order, and a rerun of most of those cases was no better. The calculated gap is 5.30 eV, against a measured 5.47 (as quoted by Baumann and Nemanich, Journal of Applied Physics 83, 2072, 1998). So these values are this method's, and aren't known to be a real contact's.", "properties": {}}, "notes": ["with one cell, the barrier is that of the arrangement found, and another search could give a different one", "every interface is clean and at 0 K; the search lets the outer 3 to 4 Å of each crystal mix, which for a reactive metal can take up most or all of the contact, as that may be only 11 Å thick", "the search is short and can miss the lowest arrangement, and the barriers have no image lowering or band bending", "the k-mesh is shifted to leave out the zone's centre, so states at a band's very edge aren't sampled; a negative barrier means that the Fermi level lies in the band, and its size is rough", "VASP supplied the band edges' small steps from the k-mesh to the true extrema, and the spin–orbit shift"], "electron_barrier_eV": 4.13, "hole_barrier_eV": 1.17, "hse06_band_gap_eV": 5.3, "interface_energy_J_per_m2": 4.37, "interface_energy_with_no_reservoir_J_per_m2": 4.56, "values_are": "means over the cells", "cells_without_a_result": 0, "barrier_standard_error_eV": 0.14, "barrier_standard_error_is": "from the 0.14 eV by which such a contact's cells usually scatter", "chemical_potentials_against_the_elements_eV": {"C": 0.0, "Ta": -0.49, "Ni": -0.25, "Ga": -0.49}, "cells": [{"contact_face": "(100)", "contact_strains_percent": [-4.9, -4.9], "area_angstrom2": 31.7, "formula": "C92Ga10Ni17Ta10", "electron_barrier_eV": 4.13, "hole_barrier_eV": 1.17, "interface_energy_J_per_m2": 4.37, "rough_electron_barriers_at_the_semiconductors_upper_and_lower_faces_from_the_field_in_its_middle_eV": [4.2, 4.06], "k_mesh": [6, 6, 1], "largest_force_eV_per_angstrom": 0.306, "relaxation_settled": true, "thickest_mixed_layer_angstrom": 0.0, "contact_atoms": 37, "contact_atoms_over_3.6_angstrom_from_the_semiconductors": 23, "structure_from_the_learned_potential": {"lattice_angstrom": [[2.518, 5.035, 0.0], [-5.035, 2.518, 0.0], [1.696, 0.827, 32.101]], "species": ["Ga", "Ga", "Ta", "Ta", "Ni", "Ni", "Ni", "Ni", "Ga", "Ta", "Ga", "Ta", "Ni", "C", "C", "C", "C", "C", "C", "C", "C", "C", "C", "C", "C", "C", "C", "C", "C", "C", "C", "C", "C", "C", "C", "C", "C", "C", "C", "C", "C", "C", "C", "C", "C", "C", "C", "C", "C", "C", "C", "C", "C", "C", "C", "C", "C", "C", "C", "C", "C", "C", "C", "C", "C", "C", "C", "C", "C", "C", "C", "C", "C", "C", "C", "C", "C", "C", "C", "C", "C", "C", "C", "C", "C", "C", "C", "C", "C", "C", "C", "C", "C", "C", "C", "C", "C", "C", "C", "C", "C", "C", "C", "C", "C", "Ta", "Ta", "Ga", "Ga", "Ni", "Ni", "Ni", "Ni", "Ga", "Ta", "Ta", "Ga", "Ni", "Ni", "Ni", "Ni", "Ta", "Ta", "Ga", "Ga", "Ni", "Ni", "Ni", "Ni"], "cartesian_positions_angstrom": [[-1.724, 5.468, -13.02], [-0.452, 1.685, -12.851], [0.762, 4.164, -12.908], [-2.928, 2.983, -12.869], [-2.339, 7.273, -11.401], [0.048, 6.007, -11.34], [-3.434, 4.867, -11.184], [-1.067, 3.738, -11.167], [-3.073, 2.904, -9.928], [-0.626, 1.711, -9.83], [0.977, 4.17, -9.79], [-1.371, 5.441, -9.023], [-3.685, 4.689, -8.528], [-3.77, 2.478, -7.993], [1.233, 5.465, -7.948], [-1.29, 2.13, -7.879], [0.009, 0.038, -7.141], [-0.014, 5.105, -7.132], [-0.032, 2.462, -7.128], [-2.465, 5.042, -7.117], [-2.537, 2.479, -7.106], [0.005, 3.78, -6.307], [-2.475, 3.785, -6.254], [-2.533, 6.297, -6.26], [0.043, 1.258, -6.194], [-0.046, 6.285, -6.176], [1.251, 3.773, -5.362], [-1.238, 3.778, -5.349], [-3.752, 3.779, -5.33], [-1.257, 1.255, -5.318], [-1.269, 6.299, -5.312], [-1.266, 5.032, -4.454], [1.259, 5.032, -4.453], [-1.253, 2.52, -4.45], [-3.775, 5.033, -4.456], [-3.771, 2.52, -4.438], [0.0, 5.036, -3.561], [-2.518, 2.518, -3.561], [-2.518, 5.036, -3.561], [0.0, 0.0, -3.561], [0.0, 2.518, -3.561], [0.0, 6.294, -2.67], [-2.518, 3.777, -2.67], [-2.518, 6.294, -2.67], [0.0, 1.259, -2.67], [0.0, 3.777, -2.67], [1.259, 3.777, -1.78], [-1.259, 1.259, -1.78], [-1.259, 3.777, -1.78], [-1.259, 6.294, -1.78], [-3.777, 3.777, -1.78], [1.259, 5.036, -0.89], [-1.259, 2.518, -0.89], [-1.259, 5.036, -0.89], [-3.777, 2.518, -0.89], [1.259, 2.518, -0.89], [-2.518, 5.036, 0.0], [0.0, 0.0, 0.0], [0.0, 2.518, 0.0], [0.0, 5.036, 0.0], [-2.518, 2.518, 0.0], [-2.518, 6.294, 0.89], [0.0, 1.259, 0.89], [0.0, 3.777, 0.89], [-2.518, 1.259, 0.89], [-2.518, 3.777, 0.89], [-1.259, 3.777, 1.78], [-1.259, 6.294, 1.78], [-3.777, 3.777, 1.78], [1.259, 3.777, 1.78], [-1.259, 1.259, 1.78], [-1.259, 5.036, 2.67], [-3.777, 2.518, 2.67], [1.259, 2.518, 2.67], [1.259, 5.036, 2.67], [-1.259, 2.518, 2.67], [0.0, 2.518, 3.561], [0.0, 5.036, 3.561], [-2.518, 2.518, 3.561], [-2.518, 5.036, 3.561], [0.0, 0.0, 3.561], [-2.528, 3.78, 4.452], [-0.01, 3.769, 4.442], [-2.518, 6.3, 4.448], [-2.523, 1.258, 4.451], [-0.009, 1.262, 4.448], [-1.26, 3.777, 5.322], [-3.792, 3.783, 5.336], [1.246, 3.768, 5.335], [-1.258, 6.301, 5.344], [-1.267, 1.248, 5.338], [1.258, 2.511, 6.224], [-1.229, 5.037, 6.221], [-1.284, 2.518, 6.21], [-3.788, 2.539, 6.229], [1.256, 5.016, 6.231], [-2.526, 2.586, 7.099], [0.006, 4.977, 7.123], [2.514, 5.027, 7.14], [-0.038, 2.488, 7.143], [-2.483, 5.057, 7.15], [-0.016, 3.776, 7.968], [-2.512, 3.764, 7.974], [-0.235, 1.23, 8.004], [-2.305, 6.311, 8.017], [-2.524, 1.305, 8.892], [1.236, 2.486, 9.238], [-1.262, 3.785, 9.693], [2.492, 5.022, 9.763], [-3.159, 3.059, 11.12], [0.606, 4.495, 11.107], [-0.72, 1.929, 11.132], [-1.829, 5.624, 11.129], [1.242, 2.519, 12.6], [2.495, 5.027, 12.67], [-1.271, 3.78, 12.7], [-0.018, 6.287, 12.788], [-3.196, 3.188, 14.285], [0.651, 4.365, 14.326], [-0.595, 1.889, 14.291], [-1.963, 5.664, 14.318], [1.236, 2.492, 15.955], [-0.013, 6.312, 15.933], [-1.28, 3.768, 15.92], [2.503, 5.035, 15.965], [-1.93, 5.627, 17.55], [-0.617, 1.917, 17.604], [0.599, 4.37, 17.532], [-3.16, 3.189, 17.632]]}, "structure_relaxed_in_r2scan": {"lattice_angstrom": [[2.518, 5.035, 0.0], [-5.035, 2.518, 0.0], [1.582, 0.756, 32.134]], "species": ["Ga", "Ga", "Ta", "Ta", "Ni", "Ni", "Ni", "Ni", "Ga", "Ta", "Ga", "Ta", "Ni", "C", "C", "C", "C", "C", "C", "C", "C", "C", "C", "C", "C", "C", "C", "C", "C", "C", "C", "C", "C", "C", "C", "C", "C", "C", "C", "C", "C", "C", "C", "C", "C", "C", "C", "C", "C", "C", "C", "C", "C", "C", "C", "C", "C", "C", "C", "C", "C", "C", "C", "C", "C", "C", "C", "C", "C", "C", "C", "C", "C", "C", "C", "C", "C", "C", "C", "C", "C", "C", "C", "C", "C", "C", "C", "C", "C", "C", "C", "C", "C", "C", "C", "C", "C", "C", "C", "C", "C", "C", "C", "C", "C", "Ta", "Ta", "Ga", "Ga", "Ni", "Ni", "Ni", "Ni", "Ga", "Ta", "Ta", "Ga", "Ni", "Ni", "Ni", "Ni", "Ta", "Ta", "Ga", "Ga", "Ni", "Ni", "Ni", "Ni"], "cartesian_positions_angstrom": [[-1.59, 5.548, -13.0], [-0.31, 1.773, -12.803], [0.915, 4.251, -12.905], [-2.804, 3.067, -12.871], [-2.21, 7.325, -11.345], [0.191, 6.099, -11.359], [-3.258, 4.951, -11.173], [-0.915, 3.796, -11.177], [-2.91, 2.995, -9.915], [-0.501, 1.8, -9.774], [1.08, 4.243, -9.766], [-1.32, 5.534, -9.168], [-3.575, 4.751, -8.535], [-3.772, 2.46, -8.004], [1.201, 5.488, -7.936], [-1.315, 2.1, -7.863], [0.0, 0.022, -7.15], [-0.03, 5.112, -7.1], [-0.039, 2.462, -7.149], [-2.442, 5.041, -7.096], [-2.555, 2.478, -7.102], [-0.008, 3.777, -6.317], [-2.482, 3.776, -6.255], [-2.525, 6.29, -6.26], [0.036, 1.25, -6.22], [-0.059, 6.299, -6.165], [1.249, 3.766, -5.374], [-1.244, 3.773, -5.356], [-3.761, 3.778, -5.34], [-1.255, 1.252, -5.32], [-1.277, 6.307, -5.302], [-1.265, 5.032, -4.449], [1.256, 5.025, -4.458], [-1.252, 2.518, -4.452], [-3.775, 5.034, -4.46], [-3.778, 2.529, -4.438], [0.0, 5.036, -3.561], [-2.518, 2.518, -3.561], [-2.518, 5.036, -3.561], [0.0, 0.0, -3.561], [0.0, 2.518, -3.561], [0.0, 6.294, -2.67], [-2.518, 3.777, -2.67], [-2.518, 6.294, -2.67], [0.0, 1.259, -2.67], [0.0, 3.777, -2.67], [1.259, 3.777, -1.78], [-1.259, 1.259, -1.78], [-1.259, 3.777, -1.78], [-1.259, 6.294, -1.78], [-3.777, 3.777, -1.78], [1.259, 5.036, -0.89], [-1.259, 2.518, -0.89], [-1.259, 5.036, -0.89], [-3.777, 2.518, -0.89], [1.259, 2.518, -0.89], [-2.518, 5.036, 0.0], [0.0, 0.0, 0.0], [0.0, 2.518, 0.0], [0.0, 5.036, 0.0], [-2.518, 2.518, 0.0], [-2.518, 6.294, 0.89], [0.0, 1.259, 0.89], [0.0, 3.777, 0.89], [-2.518, 1.259, 0.89], [-2.518, 3.777, 0.89], [-1.259, 3.777, 1.78], [-1.259, 6.294, 1.78], [-3.777, 3.777, 1.78], [1.259, 3.777, 1.78], [-1.259, 1.259, 1.78], [-1.259, 5.036, 2.67], [-3.777, 2.518, 2.67], [1.259, 2.518, 2.67], [1.259, 5.036, 2.67], [-1.259, 2.518, 2.67], [0.0, 2.518, 3.561], [0.0, 5.036, 3.561], [-2.518, 2.518, 3.561], [-2.518, 5.036, 3.561], [0.0, 0.0, 3.561], [-2.519, 3.779, 4.44], [0.001, 3.775, 4.445], [-2.515, 6.292, 4.45], [-2.514, 1.257, 4.452], [0.002, 1.261, 4.45], [-1.262, 3.773, 5.326], [-3.773, 3.786, 5.339], [1.26, 3.772, 5.34], [-1.25, 6.298, 5.346], [-1.262, 1.257, 5.347], [1.262, 2.52, 6.233], [-1.218, 5.028, 6.214], [-1.285, 2.522, 6.219], [-3.77, 2.54, 6.232], [1.265, 5.017, 6.236], [-2.523, 2.583, 7.132], [0.016, 4.981, 7.134], [2.526, 5.04, 7.131], [-0.044, 2.494, 7.141], [-2.463, 5.072, 7.136], [-0.024, 3.758, 7.959], [-2.485, 3.807, 7.956], [-0.205, 1.242, 8.003], [-2.299, 6.32, 8.005], [-2.518, 1.265, 8.875], [1.265, 2.524, 9.292], [-1.257, 3.776, 9.669], [2.519, 5.046, 9.727], [-3.15, 3.05, 11.121], [0.629, 4.526, 11.108], [-0.743, 1.927, 11.125], [-1.776, 5.634, 11.114], [1.257, 2.526, 12.627], [2.512, 5.038, 12.706], [-1.257, 3.788, 12.733], [-0.004, 6.301, 12.813], [-3.174, 3.168, 14.324], [0.652, 4.41, 14.352], [-0.616, 1.891, 14.342], [-1.903, 5.664, 14.36], [1.256, 2.514, 15.966], [0.001, 6.316, 15.991], [-1.259, 3.778, 15.961], [2.521, 5.044, 15.986], [-1.917, 5.644, 17.58], [-0.588, 1.912, 17.637], [0.627, 4.386, 17.571], [-3.141, 3.215, 17.639]]}}], "notes_on_the_results": {"notes": ["the search could add or remove atoms at the chemical potentials given, as if from a reservoir, and the interface energy includes what that gained; had the two crystals been their only source, with pure elements left over, the same cells would give 4.56 J/m², or less if those elements reacted in turn"]}, "run_times": ["structure search with the learned potential PET-MAD (129 atoms): 557 s on 16 vCPUs (Intel Xeon).", "r²SCAN relaxation in our DFT code (129 atoms): 149 s on 16 vCPUs (AMD EPYC).", "r²SCAN single point in our DFT code (129 atoms): 430 s on 16 vCPUs (AMD EPYC)."]}